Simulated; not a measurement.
{"formula": "Li2TcI6", "space_group": "R-3", "property": "refractive index and optical absorption", "method": {"name": "r²SCAN+rVV10 by independent particles, moved to HSE06's gap, without excitons, local fields, phonons or spin–orbit coupling", "program": "dft", "known_error": "We have no test on magnets, and in our tests on 54 other crystals with direct gaps over 1.2 eV, it missed the refractive index measured below the gap by 3% on average."}, "notes": ["In a magnet one shift for all transitions is crude, and those within an ion's own shell, which colour many such crystals, are missing. Its magnetic order, with its orbitals, has less symmetry than the given structure, and so adds to any difference between polarisations. Domains, or warmth, would average that part out. Local fields would lower the index and the absorption most for light polarised perpendicular to its layers. In our tests on four layered semiconductors, that index less the one within the layers was 0.2 to 0.6 too high, so a large birefringence may be half the real one, and a small one many times too small or of the wrong sign. If p, d or f levels of I form a band edge, spin–orbit coupling mixes them, which can brighten a weak or forbidden transition, though not one that parity forbids, and can shrink the spread between polarisations.", "Spin–orbit coupling, which is left out, may change the gap and this spectrum.", "The onsets share the error of HSE06's gap. In our one test on a magnet of a 4d or 5d metal HSE06's gap was about 2 eV wider than the measured one, and in 44 magnetic insulators of 3d metals it missed by 0.7 eV on average.", "The remaining notes are on the crystal's structure and ground state.", "Without a U, the gap in r²SCAN+rVV10 of a compound with moments on an open d shell can be several times too narrow.", "With spin–orbit coupling a gap in r²SCAN+rVV10 is usually too narrow, so it needn't be nearer the real one than the gap without.", "r²SCAN+rVV10 can choose the wrong magnetic order, or give one to a crystal that really has none."], "caution": "Some of these results are doubtful; see the notes after them.", "values": {"refractive_index_at_long_wavelengths": 2.51, "electronic_permittivity": 6.32, "refractive_index_at_589_nm": 3.53, "refractive_index_at_589_nm_by_polarisation": {"across c": 3.55, "along c": 3.47}, "birefringence_at_long_wavelengths": 0.008, "birefringence_at_589_nm": 0.485, "abbe_number": null, "onset_of_direct_absorption_at_1_per_μm_eV": 1.88, "onset_above_band_gap_eV": 0.11, "onset_of_direct_absorption_at_10_per_μm_eV": 2.05, "direct_absorption_at_589_nm_per_μm": 15, "efficiency_of_an_ideal_solar_cell_0.5_μm_thick_by_direct_absorption_percent": 24.1}, "structure": {"cell": {"a": 7.106, "c": 19.9}, "sites": [["Li", "6c", 0, 0, 0.3315], ["Tc", "3a", 0, 0, 0], ["I", "18f", 0.0051, 0.3158, 0.0809]], "relaxed_in": "r²SCAN+rVV10", "starting_structure": "a calculated one, made by putting other elements into a structure from the Materials Project or the Crystallography Open Database and relaxing it with the learned potential PET-OMat"}, "ground_state": {"method": "r²SCAN+rVV10", "program": "dft", "energy_above_hull_meV_per_atom": 0, "magnetic_order": "antiferromagnetic"}, "notes_on_the_results": {"notes": ["Every transition is moved up by 0.64 eV, which makes the least direct gap 1.82 eV, as in HSE06. The band gap in HSE06 is 1.78 eV, and without phonons nothing is absorbed between the two.", "The transition across r²SCAN+rVV10's least direct gap is weak: its Kane energy 2|p|²/m is 0.14 eV, as a mean over polarisations (0.02 across c and 0.38 along c). The first transition at that point whose mean Kane energy is 1 eV or more lies 1.54 eV higher.", "Some polarisation reaches 1 per μm at 1.83 eV, and at 1.99 eV all of them do, a spread of 0.15 eV. By axis, it is first reached at 1.93 eV across c and 1.84 eV along c.", "Up to 9 eV, the mean ε₂, smoothed by 0.1 eV, has 6 peaks, of which the lowest in energy and the most prominent are 6.3 at 2.2 eV, 5.9 at 3.5 eV, 3.6 at 4.9 eV and 2.6 at 5.7 eV.", "Light of 589 nm lies above the direct gap, so the index there is the real part of a complex one, which we haven't tested and which can change fast with the wavelength. The mean index doesn't rise from 656 nm to 486, where it is 3.17 and 2.49, so it has no Abbe number.", "Sunlight (AM1.5G) offers 20.2 mA/cm² above the band gap of 1.78 eV, of which a film 500 nm thick on a mirror, with no reflection at its front, absorbs 17.7. With only the radiative loss of a perfect absorber with that gap, a film's efficiency would be 24.1%.", "The order of its spins splits polarisations that the given structure makes alike, so the spread of the onsets is unsure, and the birefringence may owe something to that order."]}, "run_times": {"this_property": ["HSE06 single point with band energies (18 atoms, 18 k-points, bands at 7 k-points, spin-polarised): 2.8 min on 32 vCPUs (Intel Xeon).", "r²SCAN+rVV10 single point with independent-particle optics (18 atoms, 100 k-points, 234 bands, k·p interpolation between the k-points, spin-polarised): 4.1 min on 16 vCPUs (Intel Xeon).", "r²SCAN+rVV10 single point with independent-particle optics (18 atoms, 100 k-points, 1 k-point for the optics, 40 empty bands, spin-polarised): 2.2 min on 16 vCPUs (Intel Xeon).", "Together these used 3.1 vCPU-hours."]}}